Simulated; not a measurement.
{"formula": "Sr2OClF", "space_group": "C2/m", "property": "band gap", "method": {"name": "HSE06, without phonons or spin–orbit coupling, but for the values that name the coupling", "program": "dft", "known_error": "In our tests on crystals other than halides to which it gave 4 to 6 eV, HSE06 missed 14 measured band gaps by 0.4 eV on average, nearly always too narrow, and 28 edges of absorption by as much, either way."}, "notes": ["HSE06's band edges were sought on its k-mesh, at points where the ground state's bands lie at or near their edges, and where its own levels pointed to a narrower gap. So a place that symmetry doesn't fix is usually taken from those bands, and is only rough.", "Coordinates of k are in the reciprocal axes of the conventional cell."], "values": {"band_gap_eV": 4.53, "gap_type": "indirect", "valence_top_at": "near k = (1, 0.42, −0.5)", "conduction_bottom_at": "Γ", "least_direct_gap_eV": 4.65, "least_direct_gap_at": "Γ", "band_gap_with_spin_orbit_eV": 4.53}, "structure": {"cell": {"a": 13.879, "b": 4.126, "c": 10.003, "beta": 129.05}, "sites": [["Sr", "4i", 0.0693, 0, 0.3198], ["Sr", "4i", 0.3191, 0, 0.9344], ["O", "4i", 0.1344, 0, 0.9105], ["Cl", "4i", 0.3224, 0, 0.3936], ["F", "4i", 0.4315, 0, 0.8083]], "relaxed_in": "r²SCAN", "starting_structure": "a calculated one from the Alexandria database"}, "ground_state": {"method": "r²SCAN", "program": "dft", "energy_above_hull_meV_per_atom": 76, "band_gap_eV": 3.65, "magnetic_order": "none"}, "notes_on_the_results": {"notes": ["Spin–orbit coupling doesn't change the gap in r²SCAN on this structure, and so is taken not to change HSE06's."]}, "run_times": {"this_property": ["HSE06 single point with band energies (10 atoms, 24 k-points, bands at 1 k-point): 12 s on 16 vCPUs (Intel Xeon).", "r²SCAN+SOC single point with band energies (10 atoms, 48 k-points, with a search for the band edges over many further k-points): 5 s on 16 vCPUs (AMD EPYC).", "Together these used 4.5 vCPU-minutes.", "Of these, the runs added for a study of the band edges with spin–orbit coupling (methods run: r²SCAN+SOC) used 80 vCPU-seconds.", "A calculation may also rest on runs that weren't added for it."]}}